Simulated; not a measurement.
{"formula": "TmMoO4", "space_group": "C2/c", "property": "magnetic ground state among collinear orders", "method": {"name": "r²SCAN+U (U = 2.7 eV on Mo)", "program": "our DFT code", "known_error": "On oxides and halides with a U in our tests, it told rightly whether a magnet has a net moment or is an antiferromagnet in 158 of 184, missed measured ordered moments by 0.3 μB on average, and gave an order to 10 of 11 that really have none. Its competing phases and elements may have used any of our builds. Put on one zero, their energies agreed within 0.13 meV per atom in nine of ten, but about one magnetic run in fifty ended in another state."}, "notes": ["The moments are spins alone, and a site's is that within a sphere whose radius is about 0.4 of its atom's shortest bond. That holds only a third to three quarters of a 4d or 5d ion's spin.", "Tm is calculated as trivalent, with its 4f electrons held in the core, so their moment and levels are left out. Its PAW file is pslibrary's, regenerated with an added f projector that was set by agreement with VASP.", "Tm's empty 4f level may really lie below the conduction band, and narrow the gap.", "The gap in r²SCAN+U may be too narrow, but a U on Mo or W can also open a gap in a crystal that is really a metal.", "A U can give moments to a compound with one d electron that really has none, as it does the metal SrVO₃, and VO₂, whose ions really pair."], "caution": "Some of these results are doubtful; see the notes after them.", "values": {"magnetic_order_without_4f_moments": "antiferromagnetic", "kind_of_order_is_decided_in_this_method": true, "net_moment_without_4f_moments_μB_per_formula_unit": 0.0, "site_moments_without_4f_moments_μB": {"Mo": [0.49, -0.49]}, "list_of_orders": [{"order": "the ground state's order (spins opposed in half of the Mo–Mo pairs at 3.35 Å, all at 4.13 Å and half at 6.42 Å)", "energy_meV_per_magnetic_atom": -2.5}, {"order": "spins opposed in half of the Mo–Mo pairs at 3.35 Å, none at 4.13 Å and half at 6.42 Å", "energy_meV_per_magnetic_atom": -1.9}, {"order": "spins opposed in all of the Mo–Mo pairs at 3.35 Å, half at 4.13 Å and half at 6.42 Å", "energy_meV_per_magnetic_atom": -1.8}, {"order": "spins opposed in half of the Mo–Mo pairs at 3.35 Å, half at 4.13 Å and all at 6.42 Å", "energy_meV_per_magnetic_atom": -1.6}, {"order": "parallel spins", "energy_meV_per_magnetic_atom": 0}]}, "structure": {"cell": {"a": 6.888, "b": 10.837, "c": 5.03, "beta": 131.35}, "sites": [["Tm", "4e", 0, 0.1314, 0.25], ["Mo", "4e", 0, 0.6018, 0.25], ["O", "8f", 0.1503, 0.2921, 0.6424], ["O", "8f", 0.2458, 0.4666, 0.2121]], "relaxed_in": "r²SCAN+U (U = 2.7 eV on Mo)", "starting_structure": "a calculated one from the Alexandria database"}, "ground_state": {"method": "r²SCAN+U", "program": "our DFT code", "energy_above_hull_meV_per_atom": 0}, "notes_on_the_results": {"notes": ["By their coarse meshes of k-points, the list's energies can be several meV off.", "Spins are opposed in half of the Mo–Mo pairs at 3.35 Å and in all at 4.13 Å. The spins form (1 1 −1) layers 1.4 to 3.2 Å apart, two up and two down.", "This is the lowest state found from 11 collinear starts. The list's distances and energies, per Mo, are from rougher runs with fewer k-points, on the structure relaxed from parallel spins. With the full k-points, and relaxed only where that promised a gain, this state lies 2.5 meV per Mo below parallel spins. Relaxing this order promised next to no gain, so its structure is the one to which the parallel start relaxed. The list leaves out further states, from −1.6 up.", "The electrons with a U may settle in several states, and this is the lowest that a search found in this cell.", "A U works against bonds between atoms of Mo or W, and favours moments in their place. In our tests the U stretched the Mo–Mo pairs of four halides 0.6 to 0.7 Å beyond their measured lengths, which r²SCAN alone missed by 0.2 to 0.3. It stretched two other crystals' by 0.2, and left several as they were. In this crystal, atoms of Mo or W have moments, and their polyhedra share edges or faces. Not all such neighbours really bond. But if these do, their moments, their couplings and the gap may be false, and a form with shorter bonds may be more stable. An oxide may also seem much more stable than it is: of 36 with such moments, the U lowered the energy above the hull in 28, and by over 100 meV per atom in 11."]}}